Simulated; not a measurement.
{"formula": "Cs2HgH2Br6", "space_group": "C2/m", "property": "refractive index and optical absorption", "method": {"name": "r²SCAN+rVV10 by independent particles, moved to HSE06's gap, without excitons, local fields, phonons or spin–orbit coupling", "program": "dft", "known_error": "In our tests on 54 crystals with direct gaps over 1.2 eV, it missed the refractive index measured below the gap by 3% on average, while Abbe numbers were about a quarter too high, and absorption near the edge was often only half the measured."}, "notes": ["If p, d or f levels of Hg form a band edge, spin–orbit coupling mixes them, which can brighten a weak or forbidden transition, though not one that parity forbids, and can shrink the spread between polarisations.", "The onsets share the error of HSE06's gap. In our tests on 150 semiconductors to which it gave 1 to 4 eV, HSE06 missed the measured gap by 0.3 eV on average, and was up to about 1 eV too narrow in ionic ones.", "The remaining notes are on the crystal's structure and ground state.", "The gap of a halide in r²SCAN+rVV10 is typically 25 to 35% too narrow, by our tests."], "caution": "The crystal's structure or ground state is in some doubt; see the notes after the results.", "values": {"refractive_index_at_long_wavelengths": 1.85, "electronic_permittivity": 3.43, "refractive_index_at_589_nm": 1.91, "refractive_index_at_589_nm_by_polarisation": {"at 53° from a": 1.79, "along b": 1.96, "at 15° from c": 1.97}, "birefringence_at_long_wavelengths": 0.147, "birefringence_at_589_nm": 0.173, "abbe_number": null, "onset_of_direct_absorption_at_1_per_μm_eV": 3.46, "onset_above_band_gap_eV": 0.83, "onset_of_direct_absorption_at_10_per_μm_eV": 4.08, "direct_absorption_at_589_nm_per_μm": 0, "efficiency_of_an_ideal_solar_cell_0.5_μm_thick_by_direct_absorption_percent": 2.1}, "structure": {"cell": {"a": 12.713, "b": 7.846, "c": 8.773, "beta": 128.35}, "sites": [["Cs", "4i", 0.2441, 0, 0.7389], ["Hg", "2a", 0, 0, 0], ["H", "4i", 0.3879, 0, 0.2711], ["Br", "4i", 0.3048, 0, 0.3315], ["Br", "8j", -0.0109, 0.241, 0.2114]], "relaxed_in": "r²SCAN+rVV10", "starting_structure": "a calculated one from the Alexandria database"}, "ground_state": {"method": "r²SCAN+rVV10", "program": "dft", "energy_above_hull_meV_per_atom": 48, "magnetic_order": "none"}, "notes_on_the_results": {"notes": ["Every transition is moved up by 0.64 eV, which makes the least direct gap 2.75 eV, as in HSE06. The band gap in HSE06 is 2.63 eV, and without phonons nothing is absorbed between the two.", "The transition across r²SCAN+rVV10's least direct gap, at Γ, is forbidden or nearly so: its Kane energy 2|p|²/m is under 0.01 eV. The first transition at that point whose mean Kane energy is 1 eV or more lies 0.69 eV higher.", "Direct absorption that is under 1 per μm, but can still matter in a thick piece, begins at the least direct gap of 2.75 eV.", "Some polarisation reaches 1 per μm at 3.44 eV, and at 3.75 eV all of them do, a spread of 0.32 eV. The first polarisation lies along b and the last at 3° from a, 90° apart.", "Up to 10 eV, the mean ε₂, smoothed by 0.1 eV, has peaks of 1.9 at 4.7 eV, 3.9 at 5.6 eV, 3.9 at 8.3 eV and 4.0 at 9.4 eV.", "The mean index rises by 0.0493 from 656 to 486 nm, for an Abbe number of 18.5, which doesn't count, since the crystal absorbs at or near those wavelengths.", "Sunlight (AM1.5G) offers 4.7 mA/cm² above the band gap of 2.63 eV, of which a film 500 nm thick on a mirror, with no reflection at its front, absorbs 1.0 by direct transitions. With only the radiative loss of a perfect absorber with that gap, a film's efficiency would be 2.1%.", "The remaining notes are on the crystal's structure and ground state.", "The crystal's relaxation moved far from the starting structure."]}, "run_times": {"this_property": ["HSE06 single point with band energies (11 atoms, 3×3×3 k-mesh, bands at 6 k-points): 21 s on 16 vCPUs (Intel Xeon).", "r²SCAN+rVV10 single point with independent-particle optics (11 atoms, 48 k-points, 24-point k-mesh for the optics, 101 bands, k·p interpolation between the k-points): 56 s on 4 vCPUs (Intel Xeon).", "r²SCAN+rVV10 single point with independent-particle optics (11 atoms, 48 k-points, 1 k-point for the optics, 22 empty bands): 38 s on 4 vCPUs (Intel Xeon).", "Together these used 12 vCPU-minutes."]}}